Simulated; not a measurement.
{"step": "Si–Si + H₂ → Si–H + H–Si", "site": "a vacancy of O", "place": "4.5 Å into the amorphous SiO₂ from interface 1, monolayer MoS₂ under amorphous SiO₂", "stack": "amorphous SiO₂ on monolayer MoS₂", "series": ["the reactions of one O vacancy (at O130, a vacancy of O) in a stack of amorphous SiO₂ on monolayer MoS₂, by the reagent", "the step Si–Si + H₂ → Si–H + H–Si, at the O vacancy of amorphous SiO₂ in a stack of amorphous SiO₂ on monolayer MoS₂, by its depth at interface 1, monolayer MoS₂ under amorphous SiO₂"], "model": "The clean cell has 183 atoms and is 12.7 × 11.0 Å in the plane. It repeats 6 Å of monolayer MoS₂ and 16 Å of amorphous SiO₂, with no vacuum. The periodic stack alternates unstrained monolayer MoS₂ with amorphous SiO₂, whose outermost O atoms are 14 Å apart, across van der Waals gaps. The oxide's faces have 2.9 hydroxyl groups per nm². The oxide was melted and quenched alone, between flat walls, on the learned potential NEP89, and then annealed on the learned potential PET-MAD, while a restraint kept the film from polarising along the normal. This one was chosen from 8 that r²SCAN+rVV10 relaxed, by their energies, gaps, built-in fields and odd coordinations. r²SCAN+rVV10 aged it by keeping whichever of 84 local disturbances lowered it, and relaxed its atoms and its period. It is one model of many possible local structures.", "method": "Plane-wave PAW DFT in our DFT code, with waves that fade out about a cutoff of 510 eV and end at 561, the one k-point (¼, ¼, ¼) and 0.01 eV of Gaussian smearing. A model of springs sketched routes for this step, with its possible partners and the sides from which they meet. A learned potential followed those, and proposed 2 routes. The meta-GGA r²SCAN took a single point at each one's top, and relaxed the ends of each, with all atoms free in a fixed lattice. It ran a climbing-image nudged elastic band of five inner images on 2 of them, and the one with about the lowest top is given, with a preference for the named bonds and for low ends. The screened hybrid HSE06 then relaxed that route's ends and band again. The values in the double range-separated hybrid HISS are single points on HSE06's structures. The values in the GGA RPBE are single points on r²SCAN's structures. In this stack r²SCAN has rVV10 and HSE06 has D3(BJ), and the others have no dispersion. The periodic images of each stage's fitted dipole are removed by this study's own model of layered dielectrics. In the model that corrects for periodic images, the sheet has its bulk crystal's permittivities over one layer's spacing, and a further 0.6 Å of vacuum, with smoothed edges, parts it from the insulator on each side. That width was fitted to the far atoms' potentials in 58 charged states of such stacks with glasses, and in five with h-BN. Every functional's start, top and end were solved with a search for lower electronic states. This is one step at one site of one model, and another mechanism can be lower. The energies have no vibrations, tunnelling or temperature.", "known_errors": "Against 10 measured activation energies of H₂'s reaction with dangling bonds and of the H's loss, with zero-point terms, HSE06 was 0.35 eV off on average (16% of their size). That missed our marks, but beat predicting no change between like cases. The others' mean misses were: HISS 0.36 eV (17%), r²SCAN 0.39 eV (18%). At the Si and Ge of a channel, its barriers counted from H₂ in the gas were on average 0.33 eV too low (21%), and its energies to free an H atom 0.48 eV too high (18%). Some of the measured barriers count from H₂ dissolved in the oxide, which could move that first error by 0.1 eV (6%) either way. Those are all in Si, SiGe, SiC or SiO₂, and no other material's, passivant's or step's energy was checked. In 162 cases drawn at random, a wider search from another seed found a top over 0.1 eV lower in r²SCAN for 11, by up to 1.05 eV (65% of its barrier). In 124 cases, VASP's r²SCAN barrier on the same structures differed by 0.01 eV on average (0.9%). A site alone was relaxed once from the clean stack's structure, with no search for lower forms. ", "notes": ["In HSE06 and r²SCAN an atom over 5 Å away moves by over 0.4 Å between the ends, so the energies may include a change in the stack itself."], "conventions": "The reaction energy is the end's less the start's. Each is this route's own local minimum, with the reactants or the products side by side, and their lowest form can lie well under it. Atoms keep their numbers in the clean stack, but for added ones and the site's own H, which follow those, and z runs across the layers. Each near atom is given in one periodic image, so a bond may cross the cell's edge. An IAO charge is an atom's charge in our DFT code's intrinsic atomic orbitals.", "bonds_in_HSE06": {"broken": ["Si59–Si80", "H184–H185"], "formed": ["Si59–H185", "Si80–H184"]}, "barrier_eV": {"HSE06": 2.69, "HISS": 2.87, "r²SCAN": 2.6, "RPBE": 2.81}, "reverse_barrier_eV": {"HSE06": 2.83, "HISS": 3.13, "r²SCAN": 2.76, "RPBE": 2.81}, "reaction_energy_eV": {"HSE06": -0.14, "HISS": -0.26, "r²SCAN": -0.16, "RPBE": -0.01}, "eV over the neutral site alone and H₂ in the gas": {"start": {"HSE06": -0.14, "HISS": -0.02, "r²SCAN": -0.11, "RPBE": 0.09}, "top": {"HSE06": 2.55, "HISS": 2.85, "r²SCAN": 2.49, "RPBE": 2.89}, "end": {"HSE06": -0.28, "HISS": -0.28, "r²SCAN": -0.27, "RPBE": 0.08}}, "agreement_of_the_functionals": {"spread_of_the_barrier": "0.27 eV, or 10% of HSE06's barrier", "all_give_the_reaction_energy_one_sign": true}, "paths": {"HSE06": {"distance_along_it_angstrom": [0.0, 1.71, 3.07, 4.85, 6.55, 8.29, 9.91], "uncorrected_energy_eV": [0.0, 0.04, 0.23, 2.69, 0.19, -0.12, -0.14], "lengths_angstrom": {"Si59–Si80": [2.39, 2.39, 2.41, 2.76, 3.36, 3.44, 3.46], "Si59–H185": [3.26, 2.98, 2.67, 1.82, 1.43, 1.44, 1.45], "Si80–H184": [3.65, 3.39, 2.81, 1.7, 1.46, 1.46, 1.46], "H184–H185": [0.75, 0.74, 0.74, 1.12, 1.95, 2.15, 2.18]}}, "r²SCAN": {"distance_along_it_angstrom": [0.0, 1.34, 3.09, 4.78, 6.2, 8.01, 9.64], "uncorrected_energy_eV": [0.0, 0.02, 0.26, 2.6, 0.37, -0.14, -0.16], "lengths_angstrom": {"Si59–Si80": [2.39, 2.39, 2.42, 2.76, 3.31, 3.45, 3.46], "Si59–H185": [3.22, 3.1, 2.65, 1.83, 1.43, 1.45, 1.45], "Si80–H184": [3.56, 3.13, 2.77, 1.71, 1.47, 1.46, 1.46], "H184–H185": [0.75, 0.74, 0.74, 1.13, 1.9, 2.15, 2.19]}}}, "hydrogen's_vibrations_in_r²SCAN": {"moving_atoms_with_all_others_held": ["H184", "H185"], "harmonic_modes_per_cm": {"start": ["75i", 83, 175, 235, 332, 4366], "top": ["1230i", 705, 1030, 1115, 1487, 2033], "end": [830, 850, 919, 1002, 2284, 2391], "H₂ in the gas": [4437]}, "zero_point_energy_to_add_eV": {"barrier": {"H": 0.073, "D": 0.052}, "top_over_H₂_in_the_gas": {"H": 0.12, "D": 0.08}, "reverse_barrier": {"H": -0.118, "D": -0.084}, "reaction_energy": {"H": 0.191, "D": 0.135}}}, "rates": {"about": "Estimates as (kT/h) exp(−barrier/kT), with any zero-point term above, and with no entropy or tunnelling. They are for atoms that already lie as at that end, so the supply of a reactant isn't in them. A barrier under 0.15 eV has none, nor has a path with no top between its ends, or an end that is held or that lies over a dip. The isotope ratio is from the harmonic partition functions of the modes above. An error of 0.1 eV is a factor of 18 at 125 °C, and of 6 at 400 °C.", "forward at 125 °C": {"log10_per_second": {"HSE06": -22.1, "HISS": -24.3, "r²SCAN": -20.9, "RPBE": -23.6}, "spread_in_decades": 3.4, "rate_over_that_with_D_for_every_moving_H": 1.7}, "forward at 400 °C": {"log10_per_second": {"HSE06": -7.5, "HISS": -8.9, "r²SCAN": -6.9, "RPBE": -8.4}, "spread_in_decades": 2.0, "rate_over_that_with_D_for_every_moving_H": 1.9}, "reverse at 125 °C": {"log10_per_second": {"HSE06": -21.4, "HISS": -25.2, "r²SCAN": -20.5, "RPBE": -21.2}, "spread_in_decades": 4.7, "rate_over_that_with_D_for_every_moving_H": 2.9}, "reverse at 400 °C": {"log10_per_second": {"HSE06": -7.2, "HISS": -9.4, "r²SCAN": -6.6, "RPBE": -7.0}, "spread_in_decades": 2.8, "rate_over_that_with_D_for_every_moving_H": 2.0}}, "electrons_in_HSE06": {"gap of monolayer MoS₂, eV": 2.12, "start": {"iao_charges": {"H184": 0.0, "H185": 0.0, "Si59": 1.4, "Si80": 1.41}, "localised orbitals over the valence edge of monolayer MoS₂": [{"eV": -1.91, "spin": "both", "filling": 1.0, "largest_shares": {"Si59": 0.23, "Si80": 0.23, "O142": 0.1, "O101": 0.09}}]}, "top": {"iao_charges": {"H184": -0.17, "H185": 0.02, "Si59": 1.39, "Si80": 1.56}, "localised orbitals over the valence edge of monolayer MoS₂": [{"eV": -0.02, "spin": "both", "filling": 1.0, "largest_shares": {"H184": 0.25, "Si59": 0.14, "H185": 0.12, "O142": 0.05}}]}, "end": {"iao_charges": {"H184": -0.18, "H185": -0.18, "Si59": 1.57, "Si80": 1.58}, "localised orbitals over the valence edge of monolayer MoS₂": [{"eV": -2.38, "spin": "both", "filling": 1.0, "largest_shares": {"H185": 0.28, "H184": 0.13, "O151": 0.1, "O128": 0.1}}]}}, "ends_in_HSE06": {"start": [{"atom": "H184", "bonds_angstrom": {"H185": 0.746}}, {"atom": "H185", "bonds_angstrom": {"H184": 0.746}}, {"atom": "Si59", "bonds_angstrom": {"O101": 1.614, "O128": 1.631, "O151": 1.639, "Si80": 2.386}, "bond_angles_degrees": [105.6, 106.5, 107.0, 107.6, 110.0, 119.9]}, {"atom": "Si80", "bonds_angstrom": {"O159": 1.621, "O142": 1.633, "O171": 1.637, "Si59": 2.386}, "bond_angles_degrees": [96.2, 101.2, 111.0, 113.6, 116.4, 119.1]}], "end": [{"atom": "H184", "bonds_angstrom": {"Si80": 1.46}}, {"atom": "H185", "bonds_angstrom": {"Si59": 1.445}}, {"atom": "Si59", "bonds_angstrom": {"H185": 1.445, "O151": 1.604, "O101": 1.609, "O128": 1.625}, "bond_angles_degrees": [103.3, 106.1, 107.7, 110.4, 112.1, 117.1]}, {"atom": "Si80", "bonds_angstrom": {"H184": 1.46, "O171": 1.617, "O159": 1.618, "O142": 1.647}, "bond_angles_degrees": [105.9, 107.1, 108.3, 110.8, 111.3, 113.1]}]}, "near_atoms_in_HSE06_angstrom": {"start": {"H185": [-0.14, 1.75, -1.73], "H184": [0.14, 1.24, -2.2], "Si80": [1.26, -0.55, 0.78], "Si59": [-0.63, 0.79, 1.35], "O101": [-0.24, 2.31, 0.97], "O128": [-2.07, 0.52, 0.63], "O159": [0.97, -1.86, -0.12], "O171": [2.5, 0.13, -0.05], "O142": [1.71, -0.88, 2.31], "O151": [-0.86, 0.66, 2.97], "O136": [-2.82, -1.93, 0.64], "O106": [-1.08, -3.31, -0.85], "Si67": [0.38, -3.35, -0.12], "Si56": [-3.35, -0.43, 0.96], "Si50": [0.47, 3.68, 1.38], "Si83": [3.94, 0.85, 0.19], "O134": [0.25, -3.77, 1.44], "Si73": [1.98, -1.96, 3.47], "O118": [1.39, 4.2, 0.18], "O158": [4.07, 0.81, 1.8], "H176": [0.75, 3.8, -2.83], "O155": [-3.75, -0.22, 2.53], "O94": [0.55, 4.58, -2.32], "O97": [0.62, -2.51, 4.14], "Si68": [-1.28, 1.4, 4.34], "O90": [2.88, -3.11, 2.77], "S24": [-0.19, 0.27, -5.01], "O117": [-0.67, 4.79, 1.69], "O173": [-1.89, 2.87, 4.0], "S39": [1.4, 3.03, -5.02]}, "top, those over 0.1 Å from the start": {"H185": [0.0, 0.0, 0.0], "H184": [0.51, -0.21, -0.98], "Si80": [1.33, -0.73, 0.42], "Si59": [-0.75, 0.73, 1.48], "O101": [-0.18, 2.19, 1.09], "O128": [-2.24, 0.65, 0.8], "O159": [1.28, -2.22, -0.2], "O171": [2.62, 0.05, -0.16], "O142": [1.56, -0.9, 2.05], "O151": [-0.92, 0.61, 3.1], "Si67": [0.39, -3.55, -0.19], "Si56": [-3.43, -0.42, 1.04], "Si50": [0.49, 3.59, 1.46], "O134": [0.25, -3.92, 1.37], "Si73": [1.87, -1.88, 3.29], "O118": [1.42, 4.07, 0.25], "H176": [0.76, 3.42, -2.82], "O155": [-3.86, -0.28, 2.61], "O94": [0.45, 4.11, -2.23], "O97": [0.52, -2.47, 4.0], "Si68": [-1.31, 1.45, 4.42], "O90": [2.84, -3.03, 2.7], "S24": [-0.07, 0.2, -4.97], "O117": [-0.68, 4.68, 1.73], "S39": [1.53, 2.95, -5.0]}, "end, those over 0.1 Å from the start": {"H185": [-0.59, -0.7, 1.82], "H184": [0.4, -0.23, -0.07], "Si80": [1.55, -1.01, 0.39], "Si59": [-1.07, 0.66, 1.91], "O101": [-0.05, 1.83, 1.48], "O128": [-2.37, 0.76, 0.95], "O159": [1.43, -2.51, -0.2], "O171": [2.85, -0.33, -0.3], "O142": [1.63, -1.03, 2.04], "O151": [-1.45, 0.81, 3.46], "O136": [-2.84, -1.83, 0.69], "O106": [-1.06, -3.19, -0.75], "Si67": [0.37, -3.71, -0.17], "Si56": [-3.5, -0.39, 1.06], "Si50": [0.47, 3.34, 1.49], "Si83": [4.0, 0.72, 0.13], "O134": [0.22, -4.16, 1.37], "Si73": [1.81, -1.96, 3.35], "O118": [1.09, 3.68, 0.06], "O158": [3.96, 0.72, 1.75], "H176": [0.82, 3.28, -3.04], "O155": [-4.0, -0.34, 2.62], "O94": [0.43, 3.95, -2.48], "O97": [0.4, -2.44, 4.02], "Si68": [-1.54, 1.64, 4.82], "O90": [2.8, -3.14, 2.84], "S24": [0.12, 0.16, -5.11], "O117": [-0.72, 4.41, 1.83], "O173": [-2.09, 3.11, 4.45], "S39": [1.72, 2.9, -5.13]}}, "other_routes_in_r²SCAN": ["Its top lies 0.13 eV over the given one's."], "run_times": ["r²SCAN relaxation in our DFT code (183 atoms): 63 s on 16 vCPUs (AMD EPYC).", "r²SCAN single point with a search for lower states in our DFT code, 5 runs (182 to 184 atoms): 199 to 673 s each on 16 vCPUs (AMD EPYC, Intel Xeon).", "sketches of the reaction's routes from a model of springs: 6 s on 2 vCPUs (AMD EPYC).", "searches for saddles and their ends with a learned potential, and not DFT (184 atoms): 15 s on one shared H100.", "r²SCAN single point in our DFT code, 2 runs (184 atoms): 32 s each on 16 vCPUs (AMD EPYC).", "r²SCAN relaxation of a reaction's end in our DFT code, 5 runs (182 to 184 atoms): 106 to 486 s each on 16 vCPUs (AMD EPYC, Intel Xeon).", "r²SCAN elastic band in our DFT code, 2 runs (184 atoms): 941 to 1,835 s each on 16 vCPUs (AMD EPYC, Intel Xeon).", "HSE06 relaxation in our DFT code (183 atoms): 453 s on 16 vCPUs (AMD EPYC).", "HSE06 single point with a search for lower states in our DFT code, 5 runs (182 to 184 atoms): 909 to 3,636 s each on 16 vCPUs (AMD EPYC, Intel Xeon, Intel Xeon Platinum 8488C).", "HSE06 relaxation of a reaction's end in our DFT code, 3 runs (182 to 184 atoms): 317 to 910 s each on 16 vCPUs (AMD EPYC, Intel Xeon).", "HSE06 elastic band in our DFT code (184 atoms): 3,334 s on 16 vCPUs (AMD EPYC).", "HISS single point with a search for lower states in our DFT code, 5 runs (182 to 184 atoms): 1,029 to 2,565 s each on 16 vCPUs (AMD EPYC, Intel Xeon).", "RPBE single point with a search for lower states in our DFT code, 5 runs (182 to 184 atoms): 53 to 249 s each on 16 vCPUs (AMD EPYC, AMD EPYC 9755, AMD EPYC 9R45, Intel Xeon).", "r²SCAN displacements of hydrogen in our DFT code, 3 runs (184 atoms): 227 to 323 s each on 16 vCPUs (AMD EPYC, Intel Xeon)."]}